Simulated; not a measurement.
{"title": "Diffusion of Ca through β-W, by vacancies", "series": ["Ca in elemental metals, on the host's site", "Guests in β-W, on the host's site"], "method": "Plane-wave PAW DFT in our DFT code, in a neutral periodic cell of the ideal crystal, of fixed size, at 0 K, with no zero-point energy or spin–orbit coupling. The learned potentials PET-MAD-S 1.6 and PET-OMat-S 1.0 proposed starting structures, and give none of the values. r²SCAN relaxed them with quicker settings: a 2×2×2 k-mesh, a smearing of 0.2 eV, coarser grids, larger cores for a host's late metals, and plane waves that fade out around 390 eV. r²SCAN's energies are single points at those structures, on a 5×5×5 mesh (interpolated from a coarser one) with that cutoff at 390 eV and a search for lower electronic and magnetic states, and are extrapolated from a smearing of 0.1 eV to none. PBEsol, RPBE and optB86b-vdW gave single points on the coarse mesh, with spin only where r²SCAN has moments and with those structures stretched to each one's own lattice, and take r²SCAN's correction for the mesh.", "search": "As the barrier was high, each potential led a search of its own. In the one that is kept, the potential found 17 forms and tried 93 paths between them. Over both, r²SCAN made 49 relaxations, screened the saddles that could matter by single points, and made 20 climbing-image elastic bands, from bent starts. No saddle's vibrations were calculated. The search allows one vacancy, within 5.1 Å of the guest, and at most one host atom on a wrong site, so it leaves out clusters of vacancies. This is diffusion through the perfect lattice, while in a real film grain boundaries are often much faster.", "definitions": "The migration barrier is the highest saddle of the lowest path found on which the guest can travel without end, over the defect's lowest form. The pair has to travel as a whole, so the vacancy must also get round the guest, or leave it and come back. A binding energy is positive where the two attract. The activation energies are the highest saddle over the lone guest on its site, with and without the cost of making the vacancy, and hold at low temperature while few guests are paired. But where a vacancy costs less than the binding energy, most guests on these sites are paired in equilibrium, so the one with equilibrium vacancies counts from the pair, and equals the migration barrier. Clusters aren't allowed for. A guest that prefers another sort of site has to pay that difference too. A removed host atom joins the host. A relaxation volume is by how much the defect would swell a free crystal, and directions are on the conventional cell's three axes.", "known_errors": "Against measurements, the main method's activation energies were 7% off on average (0.23 eV, and at worst 32% too low, for Pt in Pt) for self-diffusion in 9 metals, and 6% off on average (0.22 eV, and at worst 17% too high, for Al in Zr) for 14 solutes in Ni, W, Ti and Zr. Differences between guests in one host were off by 0.28 eV, which is 74% of their mean size, and 10 of the 11 over 0.3 eV had the right sign. That misses our mark for the differences. The barrier wasn't checked apart from the other terms. In tests, a final mesh 1.6 times as dense moved 9 barriers by 0.01 eV on average (0.4% of their size, and 0.03 eV at most), and 21 vacancies' formation energies by 0.03 eV on average (1.4% of their size, and 0.13 eV at most). Cells of twice the size moved 14 barriers by 0.09 eV on average (3.0% of their size, and 0.39 eV at most), and 12 vacancies' formation energies by 0.07 eV on average (2.3% of their size, and 0.29 eV at most). VASP in our DFT code's place moved 7 barriers by 0.01 eV on average (0.3% of their size, and 0.02 eV at most), and 4 vacancies' formation energies by 0.01 eV on average (0.3% of their size, and 0.02 eV at most). The search can miss a lower path or form. Of 53 routes that a test searched again, twice as hard and with other potentials, 4 ended with a saddle or a resting form over 0.1 eV lower, and 2 with one that much higher, by up to 23% of the barrier. Binding energies are less sure in proportion. The denser mesh moved 7 of them by 0.03 eV on average (9% of their size, and 0.06 eV at most), and the larger cells moved 10 by 0.04 eV (10%, and 0.14 eV at most).", "host": {"name": "β-W", "structure": "A15 (the β phase)", "space_group": "Pm-3n (223)", "r²SCAN lattice constants, Å": [5.054, 5.054, 5.054], "r²SCAN bulk modulus, GPa": 314, "supercell": "128 sites, at least 14.29 Å from their images"}, "values": {"migration barrier, eV": {"r²SCAN": 4.23, "PBEsol": 4.03, "RPBE": 3.98, "optB86b-vdW": 3.94}, "vacancy's formation energy, eV": {"r²SCAN": 3.76, "PBEsol": 3.75, "RPBE": 3.47, "optB86b-vdW": 3.61}, "activation energy with equilibrium vacancies, eV": {"r²SCAN": 5.93, "PBEsol": 5.78, "RPBE": 5.47, "optB86b-vdW": 5.62}, "binding energy of the lowest pair, eV": {"r²SCAN": 2.07, "PBEsol": 2.0, "RPBE": 1.98, "optB86b-vdW": 1.93}, "activation energy at a fixed concentration of vacancies, eV": {"r²SCAN": 2.16, "PBEsol": 2.03, "RPBE": 2.0, "optB86b-vdW": 2.01}, "the path's highest hop that moves the guest": {"note": "Only converged hops that the travel needs count here, and not any that merely lead to its start, so the printed path can have a higher one.", "in which": "the guest moves 2.89 Å", "its top over the lowest pair, eV": {"r²SCAN": 3.77, "PBEsol": 3.69, "RPBE": 3.67, "optB86b-vdW": 3.64}}, "directions": "That barrier is for travel along [0 1 0] or any equivalent. A vacancy that goes further than 5.1 Å from the guest wasn't tried, and might open more directions at that barrier.", "migration barrier in all three dimensions (an upper bound), eV": {"r²SCAN": 4.85, "PBEsol": 4.6, "RPBE": 4.58, "optB86b-vdW": 4.51}, "agreement": "r²SCAN, PBEsol, RPBE and optB86b-vdW put the migration barrier from 3.94 to 4.23 eV, a spread of 7% of r²SCAN's value."}, "rates": {"about": "Each is log₁₀ of a rate in s⁻¹, as ν exp(−E/kT) with that functional's energy. ν is 3 THz, the frequency in a sine-shaped well of the limiting hop's r²SCAN height, length and mass. That leaves out the entropy and the number of equivalent hops, which can add two or more decades, and an error of 0.1 eV is 0.75 decades at 400 °C.", "one pair's passages over the highest saddle": {"100 °C": {"r²SCAN": -44.7, "PBEsol": -41.9, "RPBE": -41.3, "optB86b-vdW": -40.7}, "400 °C": {"r²SCAN": -19.2, "PBEsol": -17.7, "RPBE": -17.4, "optB86b-vdW": -17.0}, "800 °C": {"r²SCAN": -7.4, "PBEsol": -6.4, "RPBE": -6.2, "optB86b-vdW": -6.0}}, "one guest atom's, with equilibrium vacancies": {"100 °C": {"r²SCAN": -67.6, "PBEsol": -65.6, "RPBE": -61.4, "optB86b-vdW": -63.4}, "400 °C": {"r²SCAN": -31.9, "PBEsol": -30.8, "RPBE": -28.5, "optB86b-vdW": -29.6}, "800 °C": {"r²SCAN": -15.4, "PBEsol": -14.7, "RPBE": -13.2, "optB86b-vdW": -13.9}}}, "the lowest form, in r²SCAN": {"form": "The guest lies off the sites, 1.22 Å from the nearest. Empty sites: W (1.2 Å from the guest), W (1.3 Å from the guest).", "guest's nearest atoms' distances, Å": {"W": [2.71, 2.71, 2.97, 2.97, 2.97, 2.97, 3.48, 3.48]}, "guest's Bader charge, e": 1.2, "guest's Bader volume, Å³": 12.0, "guest's moment, μB": 0.0, "relaxation volume, Å³": -0.9, "atoms around the guest (x y z from it, Å)": "W 0.05 0.00 -2.71; W 0.05 0.00 2.71; W 0.05 -2.67 1.31; W 0.05 -2.67 -1.30; W 0.05 2.67 -1.31; W 0.05 2.67 1.30; W -2.42 -2.50 0.00; W -2.42 2.50 0.00"}, "the highest saddle, in r²SCAN": {"on a hop in which": "an atom of W moves 2.64 Å", "that atom's nearest atoms' distances, Å": {"W": [2.52, 2.62, 2.62, 2.7, 2.74, 3.18]}, "guest's nearest atoms' distances, Å": {"W": [2.55, 2.69, 2.92, 2.93, 3.01, 3.02, 3.03, 3.07, 3.08, 3.18, 3.18]}, "guest's Bader charge, e": 1.09, "guest's Bader volume, Å³": 10.8, "guest's moment, μB": 0.0, "relaxation volume, Å³": 0.6, "atoms around the guest (x y z from it, Å)": "W -2.54 -0.02 0.27; W 2.68 0.01 0.25; W 1.40 2.56 0.23; W 1.42 -2.55 0.25; W -1.15 0.01 2.78; W 1.40 1.29 -2.35; W 1.51 -1.27 -2.30; W -1.14 2.66 -1.01; W -1.13 -2.67 -1.02; W -1.14 -2.55 1.51; W -1.13 2.56 1.52; W 1.38 -1.25 2.76; W 1.38 1.28 2.76; W -1.13 -1.11 -3.00"}, "path": {"about": "Energies here are r²SCAN's with the quicker settings, over form A, which is the lowest with the final ones. These hops can be repeated without end, and each round advances the guest by 2.53 Å along [0 1 0] on average.", "forms": {"A": {"energy, eV": 0.0, "form": "The guest lies off the sites, 1.22 Å from the nearest. Empty sites: W (1.2 Å from the guest), W (1.3 Å from the guest)."}, "B": {"energy, eV": 1.88, "form": "The guest is on a site of W, 0.49 Å from its centre. Empty site: W (2.3 Å from the guest)."}, "C": {"energy, eV": 2.11, "form": "The guest is on a site of W, 0.05 Å from its centre. Empty site: W (4.7 Å from the guest)."}, "D": {"energy, eV": 2.41, "form": "The guest is on a site of W, 0.1 Å from its centre. Empty site: W (3.0 Å from the guest)."}}, "hops": [{"from": "A", "to": "B", "in which": "an atom of W moves 3.16 Å and the guest moves 1.17 Å", "top, eV": 4.18}, {"from": "B", "to": "C", "in which": "an atom of W moves 2.64 Å", "top, eV": 4.22}, {"from": "C", "to": "D", "in which": "an atom of W moves 2.18 Å", "top, eV": 4.08}, {"from": "D", "to": "D", "in which": "the guest moves 2.89 Å", "top, eV": 3.73}, {"from": "D", "to": "C", "in which": "an atom of W moves 2.18 Å", "top, eV": 4.08}, {"from": "C", "to": "B", "in which": "an atom of W moves 2.64 Å", "top, eV": 4.22}, {"from": "B", "to": "A", "in which": "an atom of W moves 3.16 Å and the guest moves 1.17 Å", "top, eV": 4.18}]}, "run_times": ["r²SCAN relaxation of the perfect supercell, in our DFT code (128 atoms): 149 s on 16 vCPUs (AMD EPYC).", "r²SCAN single points at the full cutoff, on the fine mesh with a search for lower electronic states, and on the coarse mesh, in our DFT code, 2 runs (127 to 128 atoms): 1,585 to 1,845 s each on 16 vCPUs (AMD EPYC).", "single points in PBEsol, RPBE, optB86b-vdW, in our DFT code, 2 runs (127 to 128 atoms): 244 to 515 s each on 8 vCPUs (AMD EPYC, Intel Xeon).", "relaxations of a reference crystal or molecule in each functional, in our DFT code, 6 runs (1 to 8 atoms): 4 to 27 s each on 8 vCPUs (AMD EPYC, Intel Xeon, Intel Xeon 6975P-C).", "a search for forms and paths with the learned potential PET-OMat-S 1.0, which only proposes structures (127 atoms): 659 s on 8 vCPUs (AMD EPYC).", "a stretch of the search for the lowest path, which is many r²SCAN relaxations and elastic bands, in our DFT code, 2 runs (127 atoms): 316 to 635 s each on one H100.", "a search for forms and paths with the learned potential PET-MAD-S 1.6, which only proposes structures (127 atoms): 1,069 s on 8 vCPUs (AMD EPYC).", "r²SCAN single points at the full cutoff, on the fine mesh with a search for lower electronic states, and on the coarse mesh, in our DFT code, 6 runs (127 to 128 atoms): 42 to 60 s each on one H100.", "single points in PBEsol, RPBE, optB86b-vdW, in our DFT code, 2 runs (127 to 128 atoms): 16 to 39 s each on one H100.", "a search for single sites' forms with the learned potential PET-OMat-S 1.0, which only proposes structures, 2 runs (127 to 128 atoms): 54 to 519 s each on 4 vCPUs (AMD EPYC, Intel Xeon).", "r²SCAN relaxations of one site, in our DFT code, 2 runs (127 to 128 atoms): 580 to 587 s each on 8 vCPUs (AMD EPYC 9755, Intel Xeon)."]}